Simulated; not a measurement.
{"formula": "Sc3RhInAl2Ge2", "space_group": "Amm2", "property": "plasma frequency and Fermi velocity", "method": {"name": "r²SCAN", "program": "The DFT code and BoltzTraP2 26.3.1", "known_error": "In our tests on 28 metals, its plasma frequencies missed the measured ones by 13% in the median and were mostly too high, most of all in the magnets Fe and FeSn, at 1.7 and 2.6 times the measured."}, "notes": ["BoltzTraP2 interpolated the bands from 230 irreducible k-points. The sums over the Fermi surface are at 300 K, without spin–orbit coupling. The plasma frequency is Drude's, unscreened. All electrons are taken to have one mean free path λ, which isn't calculated. Correlations that make electrons heavier are left out."], "structure": {"cell": {"a": 4.085, "b": 11.626, "c": 6.858}, "sites": [["Sc", "2a", 0, 0, 0], ["Sc", "4d", 0, 0.2079, 0.3822], ["Rh", "2a", 0, 0, 0.6126], ["In", "2b", 0.5, 0, 0.347], ["Al", "4e", 0.5, 0.1178, 0.7148], ["Ge", "4e", 0.5, 0.1731, 0.0835]], "relaxed_in": "r²SCAN", "starting_structure": "a calculated one from the Open Quantum Materials Database"}, "values": {"plasma_frequency_eV": 2.66, "rms_fermi_velocity_1e5_m_per_s": 3.88, "resistivity_times_mean_free_path_1e-16_ohm_m2": 28.6, "lowest_plasma_frequency_eV": 2.61, "highest_plasma_frequency_eV": 2.7, "resistivity_times_mean_free_path_along_best_axis_1e-16_ohm_m2": 24.7, "resistivity_times_mean_free_path_along_worst_axis_1e-16_ohm_m2": 32.2}, "ground_state": {"method": "r²SCAN", "program": "dft", "energy_above_hull_meV_per_atom": 24, "magnetic_order": "none"}, "notes_on_the_results": {"notes": ["The plasma frequency is 2.70 eV along b, 2.66 along a and 2.61 along c, with a root mean square of 2.66. On their own k-mesh, these sums have 0.32 states per eV and atom at the Fermi level.", "The resistivity times λ is 24.7 × 10⁻¹⁶ Ω m² along a, 30.1 along b and 32.2 along c, with a harmonic mean of 28.6."]}, "run_times": {"this_property": ["r²SCAN single point with band energies (9 atoms, 288 k-points, bands at 92 k-points): 30 s on 4 vCPUs (AMD EPYC).", "r²SCAN single point with band energies, 2 runs (9 atoms, 288 k-points): 11 s (bands at 230 k-points) and 22 s (bands at 320 k-points) on 16 vCPUs (AMD EPYC).", "BoltzTraP2, band interpolation and Boltzmann transport, 2 runs (9 atoms): 3 s (5 bands, 92 irreducible k-points) and 3 s (6 bands, 230 irreducible k-points) on 4 vCPUs (AMD EPYC).", "Together these used 11 vCPU-minutes."]}}